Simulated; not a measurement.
{"formula": "CuHg2AlSe4", "space_group": "I-4", "property": "point defect", "of": {"defect": "Cu vacancy"}, "method": {"name": "DD-RSH-CAM supercell at one k-point, with the atoms held where r²SCAN+rVV10 left them after a search in PBEsol, and corrected for its size", "program": "VASP 6.6.1, with our DFT code for the band gap and the permittivities, and pydefect 0.10.1 for the correction", "known_error": "This sort of defect wasn't checked systematically, but donors' levels deeper than 0.1 eV were 0.4 eV from measured ones on average, and anion vacancies' 0.2 eV."}, "notes": ["Those differ slightly, which adds to the error of any difference between the runs, and can by itself fail a check.", "A shallow level's depth isn't the hybrid's own, since the model takes its mass and permittivity from the study in r²SCAN.", "The remaining notes are on the crystal's structure and ground state.", "r²SCAN+rVV10 puts Cu's and Ag's filled d levels too high, so such a compound's gap is typically 0.6 to 1.1 eV too narrow, and can close."], "caution": "Some of these results are doubtful; see the notes after them.", "structure": {"cell": {"a": 5.887, "c": 11.466}, "sites": [["Cu", "2a", 0, 0, 0], ["Hg", "2b", 0, 0, 0.5], ["Hg", "2c", 0, 0.5, 0.25], ["Al", "2d", 0, 0.5, 0.75], ["Se", "8g", 0.21, 0.2506, 0.8758]], "relaxed_in": "r²SCAN+rVV10", "starting_structure": "a calculated one from the Alexandria database"}, "values": {"host_band_gap_eV": 1.22, "stable_charges": [0, -1], "transition_levels": [{"charges": "0/-1", "above_valence_band_eV": 0.02, "below_conduction_band_eV": 1.2, "kind": "shallow acceptor"}]}, "ground_state": {"method": "r²SCAN+rVV10", "program": "our DFT code", "energy_above_hull_meV_per_atom": 7, "magnetic_order": "none"}, "notes_on_the_results": {"notes": ["Charges from +1 to −1 were calculated, in a supercell of 48 atoms whose images lie 10.9 Å apart. There, at one mean-value k-point, away from Γ, VASP relaxed six defect structures with PBEsol, and then, with r²SCAN+rVV10, the best at each charge that the defect held. A relaxation stops, often at its first step in the second functional, once it is predicted to gain under 4 meV more in the first or 8 meV in the second, and that gain is counted. One that runs out of steps may have up to 50 meV left. The size correction (after Kumagai and Oba) uses a static permittivity of 16.1 to 18.8 by axis, from our DFT code's perturbation theory with r²SCAN. That functional gives this crystal a direct gap of only 0.18 eV, so the permittivity is a rough one, from a coarse k-mesh that avoids the points of high symmetry.", "VASP then ran DD-RSH-CAM on two of the defect's structures and on the perfect cell, with the atoms held. Those are the states that were stable in r²SCAN or might become so, and the hybrid hasn't tested any other charge. The valence-band top is the perfect cell's highest level, moved by r²SCAN's step from its k-point to the true top, and the gap of 1.2 eV is DD-RSH-CAM's by our DFT code. These values leave out spin–orbit coupling, which narrows the ground state's gap by 0.05 eV. DD-RSH-CAM's share of exact exchange falls from 100% at short range to 9% at long range, which is the inverse of the crystal's electronic permittivity, and is half way between at 0.4 Å. In our tests DD-RSH-CAM gives Cu₂O its measured gap, but makes those of CuCl, CuBr and CuI 0.5 to 0.8 eV too wide.", "As the Fermi level rises through the gap, the defect's charge goes from 0 to −1. (0/−1) is shallow: no deeper state of its hole was found, and a hydrogen-like model with a calculated band mass of 0.49 free-electron masses binds it by roughly 0.023 eV. No positive state was found to be stable in the gap.", "Counting from the valence-band top, the study from r²SCAN+rVV10's energies, in HSE06's gap of 0.9 eV, has (0/−1) shallow, about 0.023 eV from the valence-band top by a hydrogen-like model.", "At a charge of −1, its 4 nearest Se (at first 2.39 Å away) move about 0.15 Å inwards.", "In DD-RSH-CAM some of the charge is in a band at a charge of 0, so that state is left out.", "These further numbers aren't settled. A state at a charge of 0 isn't counted, since some of the charge is in a band. If it is counted, then by DD-RSH-CAM's own states, at 0 and −1, (0/−1) lies 0.15 eV above the valence-band top. The energy of so spread a hole depends on the cell. At its one k-point, the perfect crystal's highest filled level lies 0.10 eV below the valence-band top, and the hole gains up to 0.16 eV by exchange with itself."]}, "run_times": {"this_property": ["Our DFT code, r²SCAN DFPT permittivity and Born charges with their ground state (8 atoms, 200 k-points, 12×12×12 k-mesh for the density and further k-points of its own for the field's response): 91 s on 16 vCPUs (AMD EPYC).", "Our DFT code, RPA@r²SCAN dielectric matrix at one q-point with its ground state (8 atoms, 4 k-points, 829 empty bands, 150 eV screening cutoff): 20 s on 16 vCPUs (AMD EPYC).", "Our DFT code, DD-RSH-CAM single point (8 atoms, 75 k-points): 75 s on 16 vCPUs (AMD EPYC).", "Our DFT code, DD-RSH-CAM's screened stand-in single point with band energies (8 atoms, 75 k-points, bands at 1 k-point): 85 s on 16 vCPUs (AMD EPYC).", "Our DFT code, r²SCAN single point, 2 runs (8 atoms): 8 s (4×4×4 k-mesh) and 17 s (200 k-points) on 4 vCPUs (AMD EPYC).", "Our DFT code, r²SCAN single point with band energies, 4 runs (8 atoms): from 13 s (128 k-points, bands at 3 k-points) to 29 s (128 k-points, bands at 97 k-points) on 4 vCPUs (AMD EPYC), summing to 69 s.", "Our DFT code, HSE06 single point with band energies, 2 runs (8 atoms, 75 k-points): 59 s (bands at 1 k-point) and 81 s (bands at 3 k-points) on 16 vCPUs (AMD EPYC).", "Our DFT code, HSE06 single point (8 atoms, 75 k-points): 58 s on 16 vCPUs (AMD EPYC).", "Our DFT code, r²SCAN DFPT permittivity and Born charges with their ground state (8 atoms, 4×4×4 k-mesh): 3.1 min on 16 vCPUs (AMD EPYC).", "Our DFT code, r²SCAN DFPT Γ-point phonons with their ground state (8 atoms, 4×4×4 k-mesh): 12 min on 16 vCPUs (AMD EPYC).", "pydefect, finite-size charge corrections, 6 runs: 2 to 3 s each on 4 vCPUs, summing to 13 s.", "Its runs, timed or not, include those on the perfect crystal, and the semilocal search for the defect's structures."]}}